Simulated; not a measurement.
{"formula": "InAlN2", "space_group": "Pmc2_1", "property": "point defect", "of": {"defect": "Sn on In's site"}, "method": {"name": "r²SCAN supercell at one k-point, searched from several starting structures in PBEsol, corrected for its size, and set against HSE06's band edges", "program": "VASP 6.6.1, with our DFT code for the band edges and the permittivity, and pydefect 0.10.1 for the correction", "known_error": "Twenty donors' levels were 0.15 eV from measured ones on average, but the seven deeper than 0.1 eV were 0.4 off and the worst 1.4; formation energies were 0.5 eV off for Schottky and Frenkel pairs, nearly all in halides, and a like calculation of neutral oxygen vacancies was 0.8 eV off."}, "notes": ["Charges from +1 to −1 were calculated, in a supercell of 64 atoms whose images lie 10.3 Å apart. There, at one mean-value k-point, away from Γ, VASP relaxed nine defect structures with PBEsol, and then, with r²SCAN, the best at each charge that the defect held. A relaxation stops, often at its first step in the second functional, once it is predicted to gain under 4 meV more in the first or 8 meV in the second, and that gain is counted. One that runs out of steps may have up to 50 meV left. The size correction (after Kumagai and Oba) uses a static permittivity of 9.6 to 11.0 by axis.", "The remaining notes are on the crystal's structure and ground state.", "The gap in r²SCAN is typically 20 to 30% too narrow, by our tests."], "caution": "Some of these results are doubtful; see the notes after them.", "structure": {"cell": {"a": 3.294, "b": 5.771, "c": 5.372}, "sites": [["In", "2a", 0, 0.176, 0], ["Al", "2b", 0.5, 0.3394, 0.4984], ["N", "2a", 0, 0.1893, 0.5937], ["N", "2b", 0.5, 0.3659, 0.1484]], "relaxed_in": "r²SCAN", "starting_structure": "an ordered model of a disordered alloy, made by putting other elements into a structure from the Materials Project or the Crystallography Open Database and relaxing it with the learned potential PET-OMat"}, "values": {"host_band_gap_eV": 2.5, "stable_charges": [1, 0], "transition_levels": [{"charges": "+1/0", "above_valence_band_eV": 2.48, "below_conduction_band_eV": 0.03, "kind": "shallow donor"}], "formation_energy_with_fermi_level_at_valence_band_top_eV": {"+1": -1.62, "0": 0.86}, "formation_energy_with_fermi_level_in_mid_gap_eV": -0.37, "growth_for_these_energies": {"chemical_potentials_from_elements_at_0_K_eV": {"Sn": 0.0, "In": 0.0}, "in_equilibrium_with": ["the phases into which the crystal would decompose, in its place", "elemental In", "elemental Sn", "solid AlN from the Materials Project"]}}, "ground_state": {"method": "r²SCAN", "program": "our DFT code", "energy_above_hull_meV_per_atom": 39, "magnetic_order": "none"}, "notes_on_the_results": {"notes": ["Aligned by the mean electrostatic potential, HSE06's valence-band top lies 0.58 eV below r²SCAN's, and its conduction-band bottom 0.13 eV above r²SCAN's, whose gap is 1.80 eV with the supercell's settings. Unless it is said below, a deep level stays put while those edges move, so its depth changes by that edge's shift.", "The level (+1/0) is shallow: no deeper state of its electron was found by a search that began in PBEsol, and a hydrogen-like model with a calculated band mass of 0.21 free-electron masses binds it by roughly 0.028 eV.", "At a charge of +1, it has 4 N at 2.07 to 2.12 Å, where In had 4 N at 2.13 to 2.18 Å.", "By these energies the crystal can't form from N₂ at 1000 K and 1 bar (−1.03 eV for N), so, of the growths that its competing phases allow, the one that needs the least of that gas is taken, whether or not it is the best. These energies put the crystal 39 meV per atom above its competing phases of other formulas, so it is taken as level with them, which narrows the chemical potentials' range or fixes them.", "At a charge of −1 the extra electrons spread widely from each of the search's usual starting structures that settled in PBEsol, whose conduction band lies too low. So four distorted starting structures were relaxed again at a k-point where that band lies 0.91 eV higher. The lowest structure that kept those electrons localised was relaxed in r²SCAN at the usual k-point, and kept them there too.", "With the Fermi level at the valence-band top, the formation energy is 5.13 eV at a charge of −1. By these runs that charge is never stable, and in a larger cell the defect may not keep it.", "With the Fermi level less than 1.62 eV above the valence-band top its energy is below zero, so it would form until it had pushed the Fermi level back.", "Only the nearest neighbours are listed, so longer bonds may be left out. HSE06 often makes so wide a gap too narrow, by a few tenths of an eV or, in the widest, by over 2 eV, so levels may lie further from one edge or both than is given, and one just inside the true gap may be missed. The edges' error also passes into the formation energies of charged states, and of those with a shallow or localised carrier.", "The remaining notes are on the crystal's structure and ground state.", "Another structure of this formula, one from the Materials Project in space group Pna2_1, lies 26 meV per atom below the crystal."]}, "run_times": {"this_property": ["Our DFT code, r²SCAN single point (8 atoms, 90 k-points): 6 s on 4 vCPUs (AMD EPYC).", "Our DFT code, HSE06 single point with band energies (8 atoms, 108 k-points, bands at 2 k-points): 31 s on 16 vCPUs (AMD EPYC).", "Our DFT code, r²SCAN single point with band energies (8 atoms, 250 k-points, bands at 4 k-points): 8 s on 4 vCPUs (AMD EPYC).", "Our DFT code, r²SCAN DFPT Γ-point phonons, permittivity and Born charges with their ground state (8 atoms, 144 k-points, further k-points of its own for the field's response): 22 s on 16 vCPUs (AMD EPYC).", "pydefect, finite-size charge corrections, 9 runs: 2 to 3 s each on 4 vCPUs (AMD EPYC), summing to 19 s.", "Its runs, timed or not, include those on the perfect crystal, and any on an element, but not those behind its hull of competing phases."]}}